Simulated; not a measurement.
{"formula": "Ni3Ga7", "space_group": "Im-3m", "property": "Seebeck coefficient against doping and temperature", "of": {"carriers": "holes"}, "method": {"name": "Boltzmann equation at a constant relaxation time, on r²SCAN's bands with spin–orbit coupling", "program": "The DFT code and BoltzTraP2 26.3.1", "known_error": "In our tests on six undoped semimetals at 300 K, it had the wrong sign in four, and missed the measured coefficients by 9 to 177 μV/K. In later tests with the DFT code on ScAs and WSi₂, whose bands overlap by over 1 eV, it had the right signs, and missed their small coefficients by up to 7 μV/K. Our only test on a doped crystal whose bands overlap by over 0.1 eV in r²SCAN was Cu₃SbSe₄, which is really a semiconductor, and there it missed measured coefficients by up to 340 μV/K."}, "notes": ["Each mass is that of one parabolic band with as many holes and the same conductivity or Seebeck coefficient. Those are of the holes alone, and count the undoped crystal's own among them.", "While one sign of carrier conducts, the coefficient depends on how the relaxation time changes with energy, and not on its length. The second set of values has scattering in proportion to the density of states, which in doped crystals missed measurements by more, nearly always falling short, and sometimes had the wrong sign. Among undoped semimetals it had the measured sign in CoSi, NbP, NbAs, TaAs and ScAs, but on r²SCAN's bands not in Fe₂VAl.", "Doping only moves the Fermi level in the static crystal's bands, which is crude at 10²¹ per cm³. Phonon drag and polarons are left out, and whether the crystal can be so doped or so heated isn't calculated.", "The remaining notes are on the crystal's structure and ground state.", "A real form can lie above another if it is made at high pressure or temperature. DFT can also misrank two forms, as r²SCAN puts rutile above anatase, and hcp Co above bcc."], "caution": "Some of these results are doubtful; see the notes after them.", "values": {"net_doping_per_cm3": [1e+18, 1e+19, 1e+20, 1e+21], "seebeck_coefficient_microvolt_per_K": {"300 K": [-4, -4, -3, -6], "600 K": [-7, -7, -7, -10], "900 K": [-10, -10, -11, -13]}, "seebeck_coefficient_with_scattering_by_density_of_states_microvolt_per_K": {"300 K": [-16, -16, -16, -23], "600 K": [-30, -30, -31, -39], "900 K": [-41, -41, -42, -49]}, "conductivity_over_relaxation_time_1e18_per_ohm_m_s": {"300 K": [480, 480, 480, 470], "600 K": [480, 480, 480, 460], "900 K": [480, 480, 480, 460]}, "undoped_seebeck_coefficient_microvolt_per_K": {"300 K": -4, "600 K": -7, "900 K": -10}, "undoped_seebeck_coefficient_with_scattering_by_density_of_states_microvolt_per_K": {"300 K": -16, "600 K": -30, "900 K": -41}, "undoped_conductivity_over_relaxation_time_1e18_per_ohm_m_s": {"300 K": 480, "600 K": 480, "900 K": 480}, "undoped_carriers_of_each_sign_per_cm3": {"300 K": 3e+21, "600 K": 3e+21, "900 K": 3.1e+21}, "fermi_level_below_the_valence_band_top_eV": {"300 K": [1.61, 1.61, 1.62, 1.68], "600 K": [1.61, 1.61, 1.61, 1.67], "900 K": [1.6, 1.6, 1.6, 1.66]}, "conductivity_mass_in_electron_masses": {"300 K": [0.41, 0.41, 0.41, 0.43], "600 K": [0.42, 0.42, 0.42, 0.45], "900 K": [0.43, 0.43, 0.43, 0.46]}, "seebeck_mass_in_electron_masses": {"300 K": [0.81, 0.81, 0.81, 0.76], "600 K": [0.73, 0.73, 0.74, 0.74], "900 K": [0.71, 0.71, 0.71, 0.74]}, "overlap_of_these_bands_eV": 2.15}, "structure": {"cell": {"a": 8.364}, "sites": [["Ni", "12e", 0.3505, 0, 0], ["Ga", "12d", 0.25, 0, 0.5], ["Ga", "16f", 0.1609, 0.1609, 0.1609]], "relaxed_in": "r²SCAN", "starting_structure": "a calculated one from the Materials Project"}, "ground_state": {"method": "r²SCAN", "program": "dft", "energy_above_hull_meV_per_atom": 30, "magnetic_order": "none"}, "notes_on_the_results": {"notes": ["The undoped crystal's own electrons and holes change the coefficient by 10 μV/K or more up to 10²¹ per cm³ at 300 K, up to 10²¹ at 600 K and up to 10²¹ at 900 K, and the second set's often at heavier doping and lower temperature too. Those values, of which some even have their sign reversed, hang on the overlap, and on giving electrons and holes the same relaxation time. HSE06 gives these bands no gap.", "The bands have an overlap of 2.15 eV, against an overlap of 2.13 eV without spin–orbit coupling. A narrow gap or an overlap can change much with the method, and these results with it.", "Within 0.3 eV of their top, the valence bands have maxima at Γ (one valley) and at Γ (one valley, 0.12 eV lower).", "BoltzTraP2 interpolated the bands from 512 k-points that symmetry leaves distinct, and misses further points in and around the overlap by about 7 meV.", "If the real crystal has a gap, even HSE06 may leave it too narrow or closed, since the structure was relaxed without one, which can move the bonds that set it.", "The undoped values hang on the overlap, and the coefficient above all on the assumption that electrons and holes have the same relaxation time.", "No doping that was calculated gives the coefficient the carriers' own sign, so they have no power factor.", "The remaining notes are on the crystal's structure and ground state.", "The crystal lies 30 meV per atom above another structure of this formula, one from our own calculations in space group R-3m."]}, "run_times": {"this_property": ["r²SCAN+SOC single point with band energies, 6 runs (20 atoms, 6×6×6 k-mesh): from 26 s (bands at 10 k-points) to 2.1 min (bands at 128 k-points) on 16 vCPUs (AMD EPYC), summing to 8.6 min.", "BoltzTraP2, band interpolation and Boltzmann transport (20 atoms, 29 bands, 512 irreducible k-points): 10 s on 4 vCPUs (AMD EPYC).", "BoltzTraP2, band interpolation and search for valleys (20 atoms, 29 bands, 512 irreducible k-points): 6 s on 4 vCPUs (AMD EPYC).", "Together these used 2.3 vCPU-hours."]}}